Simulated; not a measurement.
{"formula": "Sr4GaBi4", "space_group": "P4_2/nmc", "property": "electric field gradients and quadrupole couplings", "method": {"name": "r²SCAN+rVV10", "program": "dft", "known_error": "In our tests on 74 crystals, 83 quadrupole couplings of various elements lay typically 10% from the measured ones, and within 25% four times in five, though small ones can be far off."}, "notes": ["The gradients are for atoms at rest. Vzz is the tensor's principal value of largest size. A coupling is the size of eQVzz/h, for the isotope's tabulated quadrupole moment Q (Stone, IAEA, INDC(NDS)-0833, 2021, and for Bi arXiv:2503.19488). The gradients are calculated with harder PAW data than usual, which can change the gradients at elements other than Bi by about a tenth.", "Spin–orbit coupling is left out, which can move the gradients at and beside Bi. In our tests it moved some heavy elements' by next to nothing, and Bi's in Bi₂Se₃ by over half."], "caution": "Some of these results are doubtful; see the notes after them.", "values": {"sites": {"Sr": {"Vzz_1e21_V_per_m2": -1.62, "asymmetry": 0.55, "isotope": "87Sr", "quadrupole_coupling_size_MHz": 11.9, "highest_NQR_line_MHz": 1.94}, "Ga": {"Vzz_1e21_V_per_m2": 0.54, "asymmetry": 0.0, "isotope": "69Ga", "quadrupole_coupling_size_MHz": 2.22, "highest_NQR_line_MHz": 1.11}, "Bi": {"Vzz_1e21_V_per_m2": 54.7, "asymmetry": 0.09, "Vzz_axis": "towards a neighbouring Ga", "isotope": "209Bi", "quadrupole_coupling_size_MHz": 558, "highest_NQR_line_MHz": 92.9}}}, "structure": {"origin_choice": 2, "cell": {"a": 9.666, "c": 6.969}, "sites": [["Sr", "8g", 0.25, 0.0104, 0.5465], ["Ga", "2a", 0.75, 0.25, 0.75], ["Bi", "8g", 0.25, 0.5088, 0.0345]], "relaxed_in": "r²SCAN+rVV10", "starting_structure": "a calculated one from the Alexandria database"}, "ground_state": {"method": "r²SCAN+rVV10", "program": "dft", "energy_above_hull_meV_per_atom": 31, "magnetic_order": "none"}, "notes_on_the_results": {"notes": ["Among the atoms of Bi, Vzz lies along 4 different directions.", "By Löwdin's projections, Bi's p orbital along the axis of Vzz holds 1.04 electrons, and the two across it 1.35 each on average. These counts move charge from anions to cations, so they compare only between sites with like neighbours, and to about 0.03 electron. In our tests such counts followed large changes of a gradient, but not always those of about 10%.", "At Sr and Ga, a coarser mesh of k-points may change the gradient by up to a quarter, or by 0.04 × 10²¹ V/m² where it is small.", "The remaining notes are on the crystal's structure and ground state.", "Spin–orbit coupling takes the ground state's density of states at the Fermi level from 0.44 to 0.33 per eV per atom."]}, "run_times": {"this_property": ["r²SCAN+rVV10 single point with electric field gradients, 2 runs (18 atoms, 800 eV cutoff): 68 s (175 k-points) and 1.9 min (300 k-points) on 16 vCPUs (Intel Xeon).", "r²SCAN+rVV10 single point (18 atoms, 175 k-points): 24 s on 16 vCPUs (Intel Xeon).", "Together these used 54 vCPU-minutes."]}}